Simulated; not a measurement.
{"formula": "Ba2Mg2P3", "space_group": "C2/m", "property": "Seebeck coefficient against doping and temperature", "of": {"carriers": "electrons"}, "method": {"name": "Boltzmann equation at a constant relaxation time, on HSE06's bands with spin–orbit coupling, as our own script fitted them to its levels and r²SCAN's", "program": "The DFT code and BoltzTraP2 26.3.1", "known_error": "In our tests on 16 doped crystals with gaps under 1 eV in r²SCAN, it missed 66 measured coefficients by 20 μV/K in the median, and nine in ten by under 70. Our checks add no k-points between the lines that a note describes, so a value can occasionally be off by several times what they show, above all where many bands cross near an edge, as in a supercell."}, "notes": ["Each mass is that of one parabolic band with as many electrons and the same conductivity or Seebeck coefficient. Those are of the electrons alone, and count the undoped crystal's own among them.", "While one sign of carrier conducts, the coefficient depends on how the relaxation time changes with energy, and not on its length. The second set of values has scattering in proportion to the density of states, which in doped crystals missed measurements by more, nearly always falling short, and sometimes had the wrong sign.", "The highest power factor is sought among the dopings of 10¹⁷ to 10²¹ per cm³ that give the coefficient the carriers' own sign, and leave the Fermi level within 0.5 eV of the gap.", "Doping only moves the Fermi level in the static crystal's bands, which is crude at 10²¹ per cm³. Phonon drag and polarons are left out, and whether the crystal can be so doped or so heated isn't calculated."], "caution": "Some of these results are doubtful; see the notes after them.", "values": {"net_doping_per_cm3": [1e+18, 1e+19, 1e+20, 1e+21], "seebeck_coefficient_microvolt_per_K": {"300 K": [-528, -331, -142, -12], "600 K": [-595, -397, -201, -36], "900 K": [-490, -430, -235, -63]}, "seebeck_coefficient_with_scattering_by_density_of_states_microvolt_per_K": {"300 K": [-499, -303, -124, -11], "600 K": [-576, -378, -185, -16], "900 K": [-495, -414, -220, -27]}, "seebeck_coefficient_by_axis_microvolt_per_K": {"best conducting": {"300 K": [-531, -334, -144, -11], "600 K": [-599, -401, -205, -28], "900 K": [-496, -433, -237, -49]}, "second": {"300 K": [-514, -316, -126, -36], "600 K": [-572, -374, -177, -104], "900 K": [-436, -420, -231, -149]}, "third": {"300 K": [-530, -333, -145, 21], "600 K": [-593, -395, -196, 20], "900 K": [-518, -420, -218, -5]}}, "conductivity_over_relaxation_time_1e18_per_ohm_m_s": {"300 K": [0.046, 0.46, 4.4, 29], "600 K": [0.042, 0.42, 4.1, 29], "900 K": [0.051, 0.39, 3.8, 28]}, "conductivity_over_relaxation_time_by_axis_1e18_per_ohm_m_s": {"best conducting": {"300 K": [0.1, 1.0, 10, 76], "600 K": [0.099, 0.99, 9.7, 73], "900 K": [0.12, 0.93, 9.1, 67]}, "second": {"300 K": [0.022, 0.22, 2.0, 7.6], "600 K": [0.018, 0.18, 1.6, 10], "900 K": [0.02, 0.15, 1.4, 13]}, "third": {"300 K": [0.011, 0.11, 1.1, 2.6], "600 K": [0.01, 0.1, 0.97, 3.0], "900 K": [0.011, 0.089, 0.85, 3.2]}}, "undoped_seebeck_coefficient_microvolt_per_K": {"600 K": -191, "900 K": -168}, "undoped_seebeck_coefficient_with_scattering_by_density_of_states_microvolt_per_K": {"600 K": -239, "900 K": -221}, "undoped_seebeck_coefficient_by_axis_microvolt_per_K": {"best conducting": {"600 K": -218, "900 K": -180}, "second": {"600 K": 112, "900 K": 7}, "third": {"600 K": -632, "900 K": -465}}, "undoped_conductivity_over_relaxation_time_1e18_per_ohm_m_s": {"600 K": 0.00093, "900 K": 0.03}, "undoped_conductivity_over_relaxation_time_by_axis_1e18_per_ohm_m_s": {"best conducting": {"600 K": 0.0021, "900 K": 0.071}, "second": {"600 K": 0.00047, "900 K": 0.014}, "third": {"600 K": 0.00019, "900 K": 0.0055}}, "undoped_carriers_of_each_sign_per_cm3": {"600 K": 1.3e+16, "900 K": 4.8e+17}, "fermi_level_above_the_conduction_band_bottom_eV": {"300 K": [-0.1, -0.04, 0.04, 0.32], "600 K": [-0.24, -0.12, 0.01, 0.31], "900 K": [-0.39, -0.23, -0.03, 0.3]}, "conductivity_mass_in_electron_masses": {"300 K": [0.62, 0.62, 0.64, 0.98], "600 K": [0.67, 0.67, 0.69, 0.98], "900 K": [0.73, 0.73, 0.75, 1.0]}, "seebeck_mass_in_electron_masses": {"300 K": [1.3, 1.3, 1.2, 0.41], "600 K": [1.1, 1.1, 1.0, 0.6], "900 K": [0.97, 0.96, 0.93, 0.71]}, "highest_power_factor_over_relaxation_time_1e10_W_per_m_K2_s": {"300 K": 9.0, "600 K": 17, "900 K": 23}, "doping_at_that_power_factor_per_cm3": {"300 K": 8e+19, "600 K": 1e+20, "900 K": 2e+20}, "seebeck_coefficient_at_that_power_factor_microvolt_per_K": {"300 K": -160, "600 K": -172, "900 K": -177}, "gap_of_these_bands_eV": 0.94}, "structure": {"cell": {"a": 16.859, "b": 4.404, "c": 12.361, "beta": 126.41}, "sites": [["Ba", "4i", 0.1146, 0, 0.4621], ["Ba", "4i", 0.2272, 0, 0.8285], ["Mg", "4i", 0.0859, 0, 0.1501], ["Mg", "4i", 0.4644, 0, 0.1821], ["P", "4i", 0.1073, 0, 0.9564], ["P", "4i", 0.3529, 0, 0.7095], ["P", "4i", 0.4385, 0, 0.3881]], "relaxed_in": "r²SCAN+rVV10", "starting_structure": "a calculated one from the Alexandria database"}, "ground_state": {"method": "r²SCAN+rVV10", "program": "dft", "energy_above_hull_meV_per_atom": 11, "magnetic_order": "none"}, "notes_on_the_results": {"notes": ["The bands are r²SCAN's, corrected by a fit to HSE06's own levels at 37 k-points. Near the edges the fit misses a point that is left out of it by about 2 meV, on average.", "The bands have a gap of 0.94 eV, against a gap of 0.59 eV in r²SCAN with spin–orbit coupling. HSE06 was made self-consistent on a thin k-mesh, which can widen a narrow gap by about 0.05 eV.", "Within 0.3 eV of their bottom, the conduction bands have minima at a point near k = (0.73, 0, −0.14) (2 valleys). Here k is in the reciprocal axes of the conventional cell. Valleys with a barrier of under 15 meV between them count as one. Where two bands cross, the interpolation can make the crossing look like a valley.", "The sums count the calculated bands' states within 1.2 eV of the band edges, with BoltzTraP2's limit on the Fermi function's argument (fd._FD_XMAX) set to 60. For the second set, our script finds the mean squared velocity at each energy in bins of 0.005 meV, on up to eight randomly shifted k-meshes.", "BoltzTraP2 interpolated the bands from 507 k-points that symmetry leaves distinct, and misses further points near the edges by about 1 meV. The crystal's lattice planes lie up to 9.9 Å apart, so each k-point near a band edge was put on a line of 12 across the zone, at right angles to those planes. As a check, the sums were repeated with lines of half as many, and with a Fourier series that is smoother from one line to the next, each time with other random shifts. That changes the given tables of Seebeck coefficients and conductivities by 3% or less, with a coefficient's size taken as at least 86 μV/K and at most 500.", "The undoped crystal's own electrons and holes change the coefficient by 10 μV/K or more up to 10¹⁸ per cm³ at 900 K, and the second set's often at heavier doping and lower temperature too. Those values hang on the gap, and on giving electrons and holes the same relaxation time.", "The undoped values hang on the gap, and the coefficient above all on the assumption that electrons and holes have the same relaxation time. At 600 K they hold only for a perfect crystal, since a real one's defects can outnumber so few carriers. At 300 K so few carriers cross the gap that they aren't given.", "The values without an axis are for grains of all orientations side by side. In so low a symmetry the axes are the conductivity's principal ones, which are found anew at each doping and temperature. It can conduct under 5% as well along the third as it does at best, so the coefficient there is of little use, and a few carriers of the other sign can set it.", "The remaining notes are on the crystal's structure and ground state.", "At its size, the gap in r²SCAN+rVV10 is typically 20 to 40% too narrow, by our tests, and can be under half the real one."]}, "run_times": {"this_property": ["r²SCAN single point (14 atoms, 30 k-points): 8 s on 4 vCPUs (AMD EPYC).", "r²SCAN single point (14 atoms, 120 k-points): 7 s on 16 vCPUs (AMD EPYC).", "r²SCAN single point with band energies, 2 runs (14 atoms, 81 k-points): 8 s (bands at 34 k-points) and 13 s (bands at 139 k-points) on 16 vCPUs (AMD EPYC).", "r²SCAN+SOC single point with band energies, 5 runs (14 atoms, 60 k-points): from 14 s (bands at 7 k-points) to 52 s (bands at 95 k-points) on 16 vCPUs (AMD EPYC), summing to 2.8 min.", "Gaussian-process model of a hybrid's correction to the bands, 3 runs: 1 s each on 4 vCPUs (Intel Xeon), summing to 3 s.", "HSE06+SOC single point with band energies, 2 runs (14 atoms, 16 k-points, light settings): 1.7 min (bands at 12 k-points) and 1.9 min (bands at 18 k-points) on 16 vCPUs (AMD EPYC).", "r²SCAN+SOC single point with band energies, 2 runs (14 atoms, 60 k-points): 64 s (bands at 129 k-points) and 2.7 min (bands at 130 k-points) on 16 vCPUs (Intel Xeon).", "BoltzTraP2, band interpolation and Boltzmann transport, 3 runs (14 atoms, 8 bands): from 7 s to 10 s (both of those: 507 irreducible k-points) on 4 vCPUs (AMD EPYC), summing to 25 s.", "BoltzTraP2, band interpolation and search for valleys (14 atoms, 8 bands, 254 irreducible k-points): 4 s on 4 vCPUs (AMD EPYC).", "Together these used 2.9 vCPU-hours."]}}